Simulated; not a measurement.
{"formula": "SrCu2SiSe4", "space_group": "I222", "property": "Bader charges", "method": {"name": "r²SCAN, with Bader's analysis of the density", "program": "our DFT code", "known_error": "In our tests on over 100 crystals, our DFT code's and VASP's mean charges of an element differed by 0.01 e in the median, and by about 0.3 e at most, in perchlorates, where our DFT code's match a calculation with all the electrons."}, "notes": ["A Bader charge is not an oxidation state: in a salt it's usually smaller, and in an alloy it also counts how the atoms share the space.", "Our own script averages the atoms' charges, and gives any maximum of the density on a bond between two like atoms of a non-metal or metalloid to those atoms.", "The remaining notes are on the crystal's structure and ground state.", "r²SCAN puts Cu's and Ag's filled d levels too high, so such a compound's gap is typically 0.6 to 1.1 eV too narrow, and can close."], "caution": "The crystal's structure or ground state is in some doubt; see the notes after the results.", "values": {"mean_charges_e": {"Sr": 1.56, "Cu": 0.35, "Si": 2.19, "Se": -1.11}, "mean_basin_volumes_Å3": {"Sr": 20.1, "Cu": 16.3, "Si": 8.3, "Se": 31.9}}, "structure": {"cell": {"a": 6.501, "b": 7.235, "c": 8.02}, "sites": [["Sr", "2a", 0, 0, 0], ["Cu", "4j", 0, 0.5, 0.1636], ["Si", "2c", 0, 0, 0.5], ["Se", "8k", 0.2045, 0.1816, 0.6646]], "relaxed_in": "r²SCAN", "starting_structure": "a calculated one, made by putting other elements into a structure from the Materials Project or the Crystallography Open Database and relaxing it with the learned potential PET-OMat"}, "ground_state": {"method": "r²SCAN", "program": "our DFT code", "energy_above_hull_meV_per_atom": 45, "magnetic_order": "none"}, "notes_on_the_results": {"notes": ["The remaining notes are on the crystal's structure and ground state.", "Another structure of this formula, one from our own calculations in space group Ama2, lies 42 meV per atom below the crystal."]}, "run_times": {"this_property": ["Our DFT code, r²SCAN single point with Bader charges (8 atoms, 6×6×6 k-mesh): 19 s on 4 vCPUs (AMD EPYC)."]}}